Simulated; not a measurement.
{"formula": "Mn4Pd5Pt", "space_group": "C2/m", "property": "electric field gradients and quadrupole couplings", "method": {"name": "r²SCAN", "program": "our DFT code", "known_error": "These runs use our DFT code's usual PAW data, as the ground state did."}, "notes": ["The gradients are for atoms at rest. Vzz is the tensor's principal value of largest size. A coupling is the size of eQVzz/h, for the isotope's tabulated quadrupole moment Q (Stone, IAEA, INDC(NDS)-0833, 2021). A site's number counts its element's sites in the structure's order.", "Spin–orbit coupling is left out, which can move the gradients at and beside Pt. In our tests it moved some heavy elements' by next to nothing, and Bi's in Bi₂Se₃ by over half.", "We haven't compared a gradient at Pt with measurement, so the known error doesn't cover it.", "The gradients are those of the magnetic state, whose order, uneven filling of the orbitals or slight distortion can give a site a gradient or an asymmetry that the structure's symmetry forbids. Where it makes a site's atoms differ, the largest is given. An NQR line leaves out the hyperfine field of that order, which would split it.", "The remaining notes are on the crystal's structure and ground state.", "r²SCAN can give a metal moments that are too large, or that the real one lacks, and can choose the wrong order.", "r²SCAN's large moments on Mn made several metals' volumes over 5% too large in our tests."], "caution": "Some of these results are doubtful; see the notes after them.", "structure": {"cell": {"a": 14.083, "b": 4.007, "c": 5.456, "beta": 105.62}, "sites": [["Mn", "4i", 0.1983, 0, 0.6071], ["Mn", "4i", 0.4056, 0, 0.186], ["Pd", "2a", 0, 0, 0], ["Pd", "4i", 0.2045, 0, 0.1103], ["Pd", "4i", 0.3937, 0, 0.6795], ["Pt", "2c", 0, 0, 0.5]], "relaxed_in": "r²SCAN", "starting_structure": "a calculated one from the Alexandria database"}, "values": {"sites": {"Mn1": {"Vzz_1e21_V_per_m2": -1.83, "asymmetry": 0.84, "isotope": "55Mn", "quadrupole_coupling_size_MHz": 14.6, "highest_NQR_line_MHz": 3.96}, "Mn2": {"Vzz_1e21_V_per_m2": -0.62, "asymmetry": 0.34, "isotope": "55Mn", "quadrupole_coupling_size_MHz": 4.97, "highest_NQR_line_MHz": 1.46}, "Pd1": {"Vzz_1e21_V_per_m2": -3.42, "asymmetry": 0.46, "isotope": "105Pd", "quadrupole_coupling_size_MHz": 54.6, "highest_NQR_line_MHz": 15.8}, "Pd2": {"Vzz_1e21_V_per_m2": 5.16, "asymmetry": 0.46, "isotope": "105Pd", "quadrupole_coupling_size_MHz": 82.4, "highest_NQR_line_MHz": 23.8}, "Pd3": {"Vzz_1e21_V_per_m2": -3.67, "asymmetry": 1.0, "isotope": "105Pd", "quadrupole_coupling_size_MHz": 58.6, "highest_NQR_line_MHz": 15.5}, "Pt": {"Vzz_1e21_V_per_m2": -10.9, "asymmetry": 0.97}}}, "ground_state": {"method": "r²SCAN", "program": "our DFT code", "energy_above_hull_meV_per_atom": 13, "magnetic_order": "antiferromagnetic"}, "notes_on_the_results": {"notes": ["By Löwdin's projections in our DFT code, Pt's d orbitals hold 9.19 electrons, and dxy + dx²−y² − (dxz + dyz)/2 − dz² is +0.02, with z along the axis of Vzz. These counts move charge from anions to cations, so they compare only between sites with like neighbours, and to about 0.03 electron. A positive imbalance makes Vzz more positive, but uneven p orbitals, which aren't counted, often outweigh it.", "The gradient at Pd1, Pd2, Pd3 and Pt is what is left of large parts that cancel. In our repeats of gradients over 0.3 × 10²¹ V/m² that passed our other checks, our DFT code's and VASP's sizes differed by over a quarter at 3 of 36 sites of Pd.", "At Mn1, Mn2, Pd1, Pd2 and Pd3, a coarser mesh of k-points may change the gradient by up to a quarter, or by 0.04 × 10²¹ V/m² where it is small.", "Where the asymmetry is near 1, Vzz's sign and axis say little."]}, "run_times": {"this_property": ["Our DFT code, r²SCAN single point with electric field gradients (20 atoms, 640 k-points, spin-polarised): 90 s on 16 vCPUs (Intel Xeon).", "Our DFT code, r²SCAN single point with electric field gradients on a coarser k-mesh as a check (20 atoms, 288 k-points, spin-polarised): 58 s on 16 vCPUs (Intel Xeon).", "Our DFT code, r²SCAN single point (20 atoms, 288 k-points, spin-polarised): 90 s on 16 vCPUs (Intel Xeon).", "Together these used 63 vCPU-minutes."]}}